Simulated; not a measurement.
{"formula": "Na2Lu2B2TeO10", "space_group": "P2_1/c", "property": "relaxed structure and formation energy", "method": {"name": "r²SCAN", "program": "dft", "known_error": "On oxides and halides in our tests, it missed measured formation enthalpies by 0.07 eV per atom and volumes by 1% on average. Its competing phases and elements may have used any of our builds. Put on one zero, their energies agreed within 0.13 meV per atom in nine of ten, but about one magnetic run in fifty ended in another state."}, "notes": ["A learned potential took the relaxation's first steps, and DFT finished it. No distortion of lower symmetry was looked for, except any that an order of spins or orbitals brings, so the crystal may be unstable against one.", "The values with spin–orbit coupling rest on a further run, with no atom moved. All the others leave it out.", "The hull is built from a list of measured and predicted phases of these elements, in the same method. Most of those were relaxed by a learned potential and then loosely by DFT, which in a few left the potential's cell as it was.", "A label such as O1 counts that element's sites, in the structure's order.", "Our list of phases has no other structure of this formula, so none was compared.", "The gap in r²SCAN is typically 20 to 30% too narrow, by our tests."], "values": {"formation_energy_eV_per_atom": -2.63, "energy_above_hull_meV_per_atom": 0, "cohesive_energy_eV_per_atom": 5.8, "band_gap_eV": 3.84, "gap_is_direct": false, "least_direct_gap_eV": 3.88, "density_g_per_cm3": 5.91, "volume_Å3_per_atom": 11.66, "magnetic_order": "none", "formation_energy_with_spin_orbit_eV_per_atom": -2.623, "band_gap_with_spin_orbit_eV": 3.77, "least_direct_gap_with_spin_orbit_eV": 3.82, "dimensions_of_bonding": 3, "is_polar": false, "nearest_neighbours_Å": {"B–O": 1.35, "Te–O": 1.9, "Lu–O": 2.15, "Na–O": 2.32}, "neighbours": {"Na": "8 O at 2.32 to 2.93 Å [2 more O at 3.41 to 3.42 Å]", "Lu": "7 O at 2.15 to 2.42 Å", "B": "3 O (1 at 1.35, 1 at 1.37 and 1 at 1.41 Å)", "Te": "6 O (2 at 1.90, 2 at 1.91 and 2 at 1.99 Å) [TeO₆ octahedron, angles 85 to 95°]", "O1": "1 Te at 1.91 Å, 2 Lu at 2.24 and 2.31 Å and 1 Na at 2.59 Å", "O2": "1 Te at 1.90 Å, 2 Lu at 2.27 and 2.42 Å and 2 Na at 2.77 and 2.93 Å", "O3": "1 B at 1.37 Å, 2 Lu at 2.25 and 2.30 Å and 1 Na at 2.40 Å", "O4": "1 B at 1.41 Å, 1 Te at 1.99 Å (B–O–Te 124°) and 2 Na at 2.49 and 2.54 Å", "O5": "1 B at 1.35 Å, 1 Lu at 2.15 Å and 2 Na at 2.32 and 2.84 Å"}, "shortest_distances_of_other_pairs_Å": {"Na–B": 2.9, "Na–Na": 3.13, "Na–Te": 3.25, "Na–Lu": 3.55, "Lu–Lu": 3.61}, "lowest_mixture_of_other_formulas": [{"formula": "Lu2TeO6", "space_group": "P321", "share_of_atoms": 0.353, "formation_energy_eV_per_atom": -2.749, "structure_is_from": "the Materials Project"}, {"formula": "Na2B4O7", "space_group": "P-1", "share_of_atoms": 0.255, "formation_energy_eV_per_atom": -2.533, "structure_is_from": "the Materials Project"}, {"formula": "LuBO3", "space_group": "C2/c", "share_of_atoms": 0.196, "formation_energy_eV_per_atom": -3.334, "structure_is_by_analogy": true}, {"formula": "Na4TeO5", "space_group": "P-1", "share_of_atoms": 0.196, "formation_energy_eV_per_atom": -1.699, "structure_is_from": "the Materials Project"}], "energy_above_that_mixture_meV_per_atom": -27}, "measured": ["Measured at an unlisted temperature: a = 6.259 Å, b = 9.800 Å, c = 6.654 Å and β = 103.71° (Feng et al., Inorganic Chemistry, 2015; COD 4342408). The relaxed volume is the same. In the measured cell, the relaxed fractional coordinates put every atom within 0.04 Å of its measured place.", "Measured: volume 11.66 Å³/atom (293 K, diffraction)."], "structure": {"cell": {"a": 6.245, "b": 9.818, "c": 6.652, "beta": 103.54}, "sites": [["Na", "4e", 0.4158, 0.1109, 0.8307], ["Lu", "4e", 0.1265, 0.6663, 0.0225], ["B", "4e", 0.3378, 0.1, 0.3727], ["Te", "2a", 0, 0, 0], ["O", "4e", 0.0041, 0.1519, 0.8211], ["O", "4e", 0.1628, 0.6166, 0.3623], ["O", "4e", 0.1964, 0.0612, 0.4911], ["O", "4e", 0.2919, 0.063, 0.1616], ["O", "4e", 0.4774, 0.6718, 0.0516]], "relaxed_in": "r²SCAN", "before_relaxation": {"source": "a measured one from the Crystallography Open Database", "space_group": "P2_1/c", "cell": {"a": 6.259, "b": 9.8, "c": 6.654, "beta": 103.71}, "sites": [["Na", "4e", 0.4179, 0.1103, 0.8339], ["Lu", "4e", 0.127, 0.6658, 0.0236], ["B", "4e", 0.338, 0.1007, 0.3735], ["Te", "2a", 0, 0, 0], ["O", "4e", 0.0014, 0.152, 0.8189], ["O", "4e", 0.1634, 0.6153, 0.3627], ["O", "4e", 0.1953, 0.0621, 0.4919], ["O", "4e", 0.287, 0.0652, 0.1607], ["O", "4e", 0.4755, 0.6709, 0.0492]]}}, "notes_on_the_results": {"notes": ["Through its 8 O, Na shares faces with 1 Na and 1 Te, edges with 3 Lu, 1 B and 1 Te, and corners with 2 Na, 4 Lu and 3 B. Through its 7 O, Lu shares edges with 3 Na, 3 Lu and 1 Te, and corners with 4 Na, 3 B and 2 Te. Through its 3 O, B shares an edge with 1 Na, and corners with 3 Na, 3 Lu and 1 Te. Through its 6 O, Te shares faces with 2 Na, edges with 2 Na and 2 Lu, and corners with 4 Lu and 2 B.", "The formation energy is relative to bcc Na, hcp Lu (ferromagnetic in r²SCAN, unlike the real metal; the moments lower that metal by about 25 meV per Lu atom), α-rhombohedral B, trigonal Te and O₂ molecules.", "The relaxed crystal is itself among the listed phases, one from the Materials Project, and the Materials Project or the COD lists a sample in its space group.", "No moments survive from a start with parallel spins.", "The band gap is indirect, from a point near k = (0.13, 0.01, −0.29) to Γ. At their nearest, the two edges' k-points lie 0.29 Å⁻¹ apart. The least direct gap lies at Γ. Here k is in the reciprocal axes of the conventional cell."]}, "run_times": {"relaxation_and_ground_state": ["The learned potential PET-MAD, first guess at the structure, which DFT may not use (34 atoms): 15 s on 4 vCPUs (AMD EPYC).", "r²SCAN single point, 2 runs (34 atoms): 12 s (24 k-points, spin-polarised) and 19 s (100 k-points) on 16 vCPUs (AMD EPYC).", "r²SCAN single point (34 atoms, 20 k-points): 22 s on 4 vCPUs (AMD EPYC).", "r²SCAN relaxation (34 atoms, 24 k-points, 6 steps): 14 s on 16 vCPUs (AMD EPYC).", "r²SCAN single point with band energies, 3 runs (34 atoms, 24 k-points): from 10 s (bands at 15 k-points) to 19 s (bands at 87 k-points) on 16 vCPUs (AMD EPYC), summing to 43 s.", "r²SCAN+SOC single point with band energies (34 atoms, 20 k-points, bands at 14 k-points): 25 s on 16 vCPUs (AMD EPYC).", "Together these used 33 vCPU-minutes."]}}